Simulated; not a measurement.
{"formula": "Mg2Pt3Ge", "space_group": "R-3m", "property": "optical response and colour of a metal", "method": {"name": "r²SCAN", "program": "dft", "known_error": "In our tests on 21 metals, its reflectance near 633 nm missed the measured one by 4 percentage points in the median, but by 19 to 28 in copper, TiN and AuAl₂, and in an earlier test by 38 in VN."}, "notes": ["The spectrum is that of independent particles, without local fields or spin–orbit coupling. The free electrons' damping isn't calculated, but taken as 0.1 eV. The transitions between bands are smeared by 0.1 eV, and their lifetimes, which would smooth peaks and dips, are left out.", "A reflectance is a flat surface's at normal incidence, and the colour is that of its mirror reflection in daylight. They and ε are means over polarisations. The film is free-standing and has that mean ε, and the sunlight is AM1.5G. The sphere is far smaller than the wavelength, and a value for a range is a mean over photon energy.", "The lowest plasmon is taken as the first energy at which ε₁ rises through zero with an ε₂ under 2, or under 5 if that zero is sharp. The strongest peak of energy loss can lie far higher. Over 8 eV ε₁ often grazes zero, so the plasmon can be many eV wide, and another zero could have counted. Its energy hasn't been tested against measurement."], "values": {"unscreened_plasma_energy_of_free_electrons_eV": 4.19, "least_unscreened_plasma_energy_over_polarisations_eV": 2.98, "polarisation_of_plasmon_and_onset": "along c", "lowest_plasmon_eV": 16.28, "interband_onset_eV": null, "reflectance_percent": {"450 nm": 58, "550 nm": 63, "633 nm": 61, "650 nm": 62}, "permittivity_at_633_nm": {"ε1": -5.0, "ε2": 22}, "interband_ε2": {"0.5 eV": 54, "0.75 eV": 43, "1 eV": 36, "1.25 eV": 35, "1.5 eV": 34, "2 eV": 21, "3 eV": 9.2, "5 eV": 6.2}, "plasmonic_quality_−ε1/ε2_at_633_nm": 0.23, "colour_CIELAB": {"L*": 83, "a*": -4, "b*": 4, "C*": 6}, "sunlight_absorbed_by_an_opaque_piece_percent": 39, "daylight_through_a_10_nm_film_percent": 21, "width_of_hyperbolic_range_eV": 0.0, "absorption_of_a_small_sphere_in_water_um2_per_um3": {"400 to 700 nm": 17, "700 to 1350 nm": 3.9}, "mean_interband_ε2_from_800_to_2500_nm": 40}, "structure": {"cell": {"a": 5.453, "c": 11.599}, "sites": [["Mg", "6c", 0, 0, 0.3734], ["Pt", "9d", 0.5, 0, 0.5], ["Ge", "3a", 0, 0, 0]], "relaxed_in": "r²SCAN", "starting_structure": "a calculated one from the Alexandria database"}, "ground_state": {"method": "r²SCAN", "program": "dft", "energy_above_hull_meV_per_atom": 31, "magnetic_order": "none"}, "notes_on_the_results": {"notes": ["The free electrons' plasma energy is 4.19 eV (3.0 across c and 5.9 along c). The plasmon is given for light polarised along c, where the crystal conducts best. That polarisation's ε₁ first rises through zero at 6.24 eV, but with an ε₂ of 3.5 that is too damped to count as a plasmon. With such a loss a zero counts only if its width is under a fifth of its energy, and this one's width is 2.90 eV. The lowest zero that is sharp, or has little loss, is the plasmon at 16.28 eV.", "For light polarised along c, the ε₂ of the transitions between bands is already over 1 at 0.3 eV, the lowest energy that is looked at, so no onset is given. A clear window, in which it stays under 1 just above the plasmon, is looked for only where the plasmon lies under 5 eV.", "At 633 nm, by axis, ε is 3.5 + 23i across c and −22 + 20i along c. Depending on the polarisation, it reflects 53% across c and 77% along c, a contrast of 24 points.", "The absorption of a small sphere of it in water has no strong, clear peak between 0.5 and 5 eV, but rises to 79 μm² per μm³ by 5 eV. The sphere's plasmon needs ε₁ near −3.5 and a small ε₂.", "From 0.46 eV to 2.22 eV, ε₁ is negative for one polarisation and positive for another, and that is the widest of several such stretches. But to count as hyperbolic it has to be larger in size than ε₂ in both, and no such range is 0.05 eV wide. Within that stretch it comes nearest at 0.96 eV, where ε is 14 + 30i across c and −32 + 53i along c.", "The remaining notes are on the crystal's structure and ground state.", "Spin–orbit coupling takes the ground state's density of states at the Fermi level from 0.27 to 0.20 per eV per atom."]}, "run_times": {"this_property": ["r²SCAN single point with independent-particle optics (6 atoms, 676 k-points, 338-point k-mesh for the optics, 91 bands, k·p interpolation between the k-points): 1.7 min on 4 vCPUs (Intel Xeon)."]}}